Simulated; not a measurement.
{"formula": "SrGa4O7", "space_group": "Pmn2_1", "property": "Seebeck coefficient against doping and temperature", "of": {"carriers": "electrons"}, "method": {"name": "Boltzmann equation at a constant relaxation time, on r²SCAN's bands with spin–orbit coupling", "program": "The DFT code and BoltzTraP2 26.3.1", "known_error": "In our only tests with gaps over 1 eV in r²SCAN, on three oxides and TiCoSb, whose gaps reach 2.2 eV, it fell short of all 14 measured coefficients, typically by a third. Our checks add no k-points between the lines that a note describes, so a value can occasionally be off by several times what they show, above all where many bands cross near an edge, as in a supercell."}, "notes": ["Each mass is that of one parabolic band with as many electrons and the same conductivity or Seebeck coefficient.", "The values without an axis are for grains of all orientations side by side.", "While one sign of carrier conducts, the coefficient depends on how the relaxation time changes with energy, and not on its length. The second set of values has scattering in proportion to the density of states, which in doped crystals missed measurements by more, nearly always falling short, and sometimes had the wrong sign.", "The highest power factor is sought among the dopings of 10¹⁷ to 10²¹ per cm³ that give the coefficient the carriers' own sign, and leave the Fermi level within 0.5 eV of the gap.", "Doping only moves the Fermi level in the static crystal's bands, which is crude at 10²¹ per cm³. Phonon drag and polarons are left out, and whether the crystal can be so doped or so heated isn't calculated.", "The remaining notes are on the crystal's structure and ground state.", "The gap in r²SCAN is typically 20 to 30% too narrow, by our tests."], "caution": "Some of these results are doubtful; see the notes after them.", "structure": {"cell": {"a": 13.11, "b": 5.213, "c": 4.961}, "sites": [["Sr", "2a", 0, 0.1319, 0], ["Ga", "4b", 0.1172, 0.6696, 0.4585], ["Ga", "4b", 0.2486, 0.1816, 0.4442], ["O", "2a", 0, 0.8133, 0.3396], ["O", "4b", 0.1253, 0.7394, 0.8201], ["O", "4b", 0.1277, 0.3323, 0.3628], ["O", "4b", 0.2316, 0.8429, 0.317]], "relaxed_in": "r²SCAN", "starting_structure": "a calculated one from the Alexandria database"}, "values": {"net_doping_per_cm3": [1e+18, 1e+19, 1e+20, 1e+21], "seebeck_coefficient_microvolt_per_K": {"300 K": [-361, -175, -51, null], "600 K": [-451, -258, -96, null], "900 K": [-506, -310, -134, null]}, "seebeck_coefficient_with_scattering_by_density_of_states_microvolt_per_K": {"300 K": [-316, -136, -30, null], "600 K": [-403, -212, -62, null], "900 K": [-454, -260, -92, null]}, "seebeck_coefficient_by_axis_microvolt_per_K": {"a": {"300 K": [-361, -175, -51, null], "600 K": [-451, -258, -97, null], "900 K": [-506, -310, -135, null]}, "b": {"300 K": [-361, -175, -51, null], "600 K": [-451, -258, -96, null], "900 K": [-505, -310, -134, null]}, "c": {"300 K": [-361, -175, -50, null], "600 K": [-451, -257, -96, null], "900 K": [-505, -309, -134, null]}}, "conductivity_over_relaxation_time_1e18_per_ohm_m_s": {"300 K": [0.077, 0.77, 7.1, null], "600 K": [0.075, 0.74, 7.0, null], "900 K": [0.072, 0.72, 6.9, null]}, "conductivity_over_relaxation_time_by_axis_1e18_per_ohm_m_s": {"a": {"300 K": [0.076, 0.76, 7.0, null], "600 K": [0.074, 0.73, 6.9, null], "900 K": [0.072, 0.71, 6.8, null]}, "b": {"300 K": [0.077, 0.76, 7.1, null], "600 K": [0.075, 0.74, 7.0, null], "900 K": [0.072, 0.72, 6.8, null]}, "c": {"300 K": [0.079, 0.78, 7.2, null], "600 K": [0.076, 0.75, 7.1, null], "900 K": [0.073, 0.73, 7.0, null]}}, "fermi_level_above_the_conduction_band_bottom_eV": {"300 K": [-0.04, 0.03, 0.21, null], "600 K": [-0.14, -0.01, 0.2, null], "900 K": [-0.26, -0.08, 0.18, null]}, "conductivity_mass_in_electron_masses": {"300 K": [0.36, 0.37, 0.4, null], "600 K": [0.38, 0.38, 0.4, null], "900 K": [0.39, 0.39, 0.41, null]}, "seebeck_mass_in_electron_masses": {"300 K": [0.36, 0.36, 0.37, null], "600 K": [0.36, 0.36, 0.37, null], "900 K": [0.37, 0.37, 0.38, null]}, "highest_power_factor_over_relaxation_time_1e10_W_per_m_K2_s": {"300 K": 2.5, "600 K": 6.8, "900 K": 12}, "doping_at_that_power_factor_per_cm3": {"300 K": 2e+19, "600 K": 5e+19, "900 K": 1e+20}, "seebeck_coefficient_at_that_power_factor_microvolt_per_K": {"300 K": -135, "600 K": -135, "900 K": -132}, "gap_of_these_bands_eV": 3.36}, "ground_state": {"method": "r²SCAN", "program": "dft", "energy_above_hull_meV_per_atom": 67, "magnetic_order": "none"}, "notes_on_the_results": {"notes": ["The bands have a gap of 3.36 eV, against a gap of 3.36 eV without spin–orbit coupling.", "The sums count the calculated bands' states within 1.2 eV of the band edges, with BoltzTraP2's limit on the Fermi function's argument (fd._FD_XMAX) set to 60. For the second set, our script finds the mean squared velocity at each energy in bins of 0.005 meV, on up to eight randomly shifted k-meshes.", "BoltzTraP2 interpolated the bands from 486 k-points that symmetry leaves distinct, and misses further points near the edges by about 1 meV. The crystal's lattice planes lie up to 13.1 Å apart, so each k-point near a band edge was put on a line of 16 across the zone, at right angles to those planes. As a check, the sums were repeated with lines of half as many, and with a Fourier series that is smoother from one line to the next, each time with other random shifts. That changes the given tables of Seebeck coefficients and conductivities by 2% or less, with a coefficient's size taken as at least 86 μV/K and at most 500.", "A null Seebeck coefficient at one doping is where the Fermi level would lie over 0.5 eV beyond the gap, which wasn't calculated.", "The remaining notes are on the crystal's structure and ground state.", "Another structure of this formula, a measured one (COD 2002229) in space group C2/c, lies 63 meV per atom below the crystal."]}, "run_times": {"this_property": ["r²SCAN+SOC single point with band energies, 3 runs (24 atoms, 32 k-points): from 41 s (bands at 32 k-points) to 78 s (bands at 82 k-points) on 16 vCPUs (AMD EPYC), summing to 2.7 min.", "r²SCAN+SOC single point with band energies, 2 runs (24 atoms, 32 k-points): 9.5 min (bands at 186 k-points) and 17 min (bands at 187 k-points) on 16 vCPUs (Intel Xeon).", "BoltzTraP2, band interpolation and Boltzmann transport, 3 runs (24 atoms, 36 bands): from 33 s (264 irreducible k-points) to 44 s (486 irreducible k-points) on 4 vCPUs (AMD EPYC), summing to 2.0 min.", "Together these used 8.0 vCPU-hours."]}}